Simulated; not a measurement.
{"formula": "GaPSe3S", "space_group": "P1", "property": "Raman spectrum", "method": {"name": "harmonic modes at Γ, from force constants by displacements in r²SCAN+rVV10, and Born charges and Raman tensors by perturbation theory in r²SCAN, with Placzek's formula for a powder's areas at 532 nm and 300 K, off resonance", "program": "The DFT code, with our own scripts for the modes, their symmetries and their areas", "known_error": "In our tests on 40 insulators, half of 110 measured Raman lines were met within 1.4%, and nine in ten within 7%; the line of largest area was the one that is measured strongest in 8 of 10 crystals (whose spectra we took from memory), and no efficiency was set against a measured one."}, "notes": ["Strongest means of largest area. Widths aren't calculated, and a narrow line may stand taller.", "Only a few kinds of bond are examined in naming a mode's motion, so it may also stretch others.", "Stability away from Γ wasn't calculated.", "The remaining notes are on the crystal's structure and ground state.", "The gap in r²SCAN+rVV10 is typically 20 to 30% too narrow, by our tests."], "caution": "Some of these results are doubtful; see the notes after them.", "values": {"lines_allowed_by_symmetry": 15, "strongest_line_cm-1": 179, "strongest_line_percent_of_area": 27, "strongest_line_efficiency_1e-9_per_cm_per_sr": 2400, "total_efficiency_1e-9_per_cm_per_sr": 8900, "lines": [{"frequency_cm-1": 63, "symmetry": "A", "area_percent_of_strongest": 53, "kinetic_energy_and_motion": "Se 87%"}, {"frequency_cm-1": 77, "symmetry": "A", "area_percent_of_strongest": 36, "kinetic_energy_and_motion": "Se 77%"}, {"frequency_cm-1": 106, "symmetry": "A", "area_percent_of_strongest": 25, "kinetic_energy_and_motion": "Se 78%"}, {"frequency_cm-1": 131, "symmetry": "A", "area_percent_of_strongest": 12, "kinetic_energy_and_motion": "Se 41%, Ga 31%, S 23%"}, {"frequency_cm-1": 140, "symmetry": "A", "area_percent_of_strongest": 19, "kinetic_energy_and_motion": "Se 56%, Ga 30%"}, {"frequency_cm-1": 159, "symmetry": "A", "area_percent_of_strongest": 20, "kinetic_energy_and_motion": "S 45%, Se 30%, Ga 17%"}, {"frequency_cm-1": 179, "symmetry": "A", "area_percent_of_strongest": 100, "kinetic_energy_and_motion": "Se 87%"}, {"frequency_cm-1": 200, "symmetry": "A", "area_percent_of_strongest": 25, "kinetic_energy_and_motion": "Se 59%, S 19%, Ga 17%"}, {"frequency_cm-1": 234, "symmetry": "A", "area_percent_of_strongest": 7, "kinetic_energy_and_motion": "Se 59%, Ga 37%"}, {"frequency_cm-1": 254, "symmetry": "A", "area_percent_of_strongest": 21, "kinetic_energy_and_motion": "Se 48%, Ga 47%"}, {"frequency_cm-1": 268, "symmetry": "A", "area_percent_of_strongest": 42, "kinetic_energy_and_motion": "Se 46%, S 30%, P 16%"}, {"frequency_cm-1": 324, "symmetry": "A", "area_percent_of_strongest": 6, "kinetic_energy_and_motion": "S 73%, Ga 20%"}, {"frequency_cm-1": 407, "symmetry": "A", "area_percent_of_strongest": 1, "kinetic_energy_and_motion": "P 80%, Se 16%"}, {"frequency_cm-1": 432, "symmetry": "A", "area_percent_of_strongest": 2, "kinetic_energy_and_motion": "P 81%, Se 17%"}, {"frequency_cm-1": 509, "symmetry": "A", "area_percent_of_strongest": 3, "kinetic_energy_and_motion": "P 58%, S 40%; stretches P–S"}], "optical_modes_by_where_symmetry_allows_them": {"Raman and infrared": "15A"}, "mean_electronic_permittivity": 6.35}, "structure": {"cell": {"a": 5.661, "b": 5.732, "c": 6.074, "alpha": 118.14, "beta": 116.98, "gamma": 89.82}, "sites": [["Ga", "1a", 0, 0, 0], ["P", "1a", 0.2413, 0.7492, 0.5071], ["Se", "1a", 0.3675, 0.405, 0.2536], ["Se", "1a", 0.5888, 0.1162, 0.7542], ["Se", "1a", 0.8767, 0.8496, 0.2528], ["S", "1a", 0.1428, 0.6465, 0.7424]], "relaxed_in": "r²SCAN+rVV10", "starting_structure": "a calculated one from the Open Quantum Materials Database"}, "ground_state": {"method": "r²SCAN+rVV10", "program": "dft", "energy_above_hull_meV_per_atom": 0, "magnetic_order": "none"}, "notes_on_the_results": {"notes": ["In the vibration at 179 cm⁻¹, with the largest move of an atom taken as 0.1 Å, the first-order changes of length include +0.01 to +0.03 Å for P–Se (2.21 to 2.22 Å long), +0.03 Å for Ga–S (2.31 Å long) and +0.04 to +0.06 Å for Ga–Se (2.41 to 2.42 Å long).", "For the three strongest lines, the sites with at least 15% of the kinetic energy are: Se3 (42%) and Se1 (39%) in the A line at 179 cm⁻¹; Se1 (40%) and Se3 (37%) in the A line at 63 cm⁻¹; S (30%), Se3 (25%), P (16%) and Se2 (15%) in the A line at 268 cm⁻¹. An element's sites are numbered in the structure's order.", "With a least direct gap of only 2.24 eV in r²SCAN+rVV10, the Raman strengths are rough, and in our test a gap of 1.2 eV gave ZnO the wrong strongest line. They grow fast as a gap narrows, so any error in the gap shows in them, and a laser of 2.33 eV that is near the real gap, or above it, gives other strengths, by resonance.", "Polar modes are given at their transverse frequencies, with only the Raman area that is scattered within about 15 cm⁻¹ of those. Their longitudinal and oblique waves scatter at other frequencies, up to 530 cm⁻¹, and are left out of the lines, the total and the shares."]}, "run_times": {"this_property": ["r²SCAN+rVV10 finite-difference Γ-point phonons with their ground state (6 atoms, 5×5×5 k-mesh): 52 s on 16 vCPUs (AMD EPYC).", "r²SCAN DFPT permittivity and Born charges with their ground state (6 atoms, 5×5×5 k-mesh, further k-points of its own for the field's response): 28 s on 16 vCPUs (AMD EPYC).", "r²SCAN DFPT Raman tensors and χ⁽²⁾ with their ground state (6 atoms, 4×4×4 k-mesh, 180-point k-mesh for the density and further k-points of its own for the field's response): 93 s on 16 vCPUs (AMD EPYC).", "Together these used 46 vCPU-minutes."]}}